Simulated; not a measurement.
{"formula": "ScAsSe", "space_group": "Pnma", "property": "elastic stiffness", "method": {"name": "r²SCAN, from the stresses under strains of about 1% with the atoms relaxed, at 0 K", "program": "dft", "known_error": "In our tests of r²SCAN on semiconductors and insulators without moments, the bulk modulus was typically 6% from the measured one (167 crystals), and the shear modulus 4%, mostly too high (57). The strained cells have tetrahedra with Blöchl's correction."}, "notes": ["The constants are the independent ones, in Voigt's notation, with x along a and y in the plane of a and b.", "The first three moduli are a polycrystal's, as Hill's means of Reuss's and Voigt's bounds, and they give the sound speeds and the Debye temperature. The hydrostatic bulk modulus is a single crystal's, in the limit of zero pressure. The minimum conductivity is Cahill's estimate of what vibrations alone would carry in the same solid fully disordered, at high temperature, and isn't the crystal's.", "An elastically stable crystal can still have unstable vibrations."], "caution": "The crystal's structure or ground state is in some doubt; see the notes after the results.", "values": {"bulk_modulus_GPa": 84.4, "shear_modulus_GPa": 51.2, "young_modulus_GPa": 128, "poisson_ratio": 0.25, "elastically_stable": true, "elastic_constants_GPa": {"C11": 161, "C12": 60.4, "C13": 56.2, "C22": 166, "C23": 55.2, "C33": 107, "C44": 53.7, "C55": 47.5, "C66": 76.8}, "density_g_per_cm3": 5.56, "hydrostatic_bulk_modulus_GPa": 82.5, "bulk_modulus_bounds_GPa": [82.5, 86.3], "shear_modulus_bounds_GPa": [49.3, 53.0], "universal_anisotropy_index": 0.43, "bulk_over_shear_modulus": 1.65, "young_moduli_along_x_y_z_GPa": [124, 130, 78.9], "linear_compressibilities_along_x_y_z_per_TPa": [2.93, 2.84, 6.36], "longitudinal_sound_speed_km_per_s": 5.24, "transverse_sound_speed_km_per_s": 3.03, "mean_sound_speed_km_per_s": 3.37, "debye_temperature_K": 371, "minimum_lattice_thermal_conductivity_W_per_m_K": 0.86}, "structure": {"cell": {"a": 6.941, "b": 3.717, "c": 9.21}, "sites": [["Sc", "4c", 0.2229, 0.25, 0.164], ["As", "4c", 0.1069, 0.25, 0.4592], ["Se", "4c", 0.076, 0.25, 0.8462]], "relaxed_in": "r²SCAN", "starting_structure": "a calculated one from the Alexandria database"}, "ground_state": {"method": "r²SCAN", "program": "dft", "energy_above_hull_meV_per_atom": 87, "magnetic_order": "none"}, "notes_on_the_results": {"notes": ["The remaining notes are on the crystal's structure and ground state.", "Another structure of this formula, one built by analogy in space group P4/nmm, lies 24 meV per atom below the crystal.", "In r²SCAN, a gap as narrow as this crystal's is often half the real one, or less."]}, "run_times": {"this_property": ["r²SCAN relaxation in a fixed cell for the elastic constants, 6 runs (12 atoms, 1,440 k-points): from 56 s (5 steps) to 72 s (7 steps) on 16 vCPUs (AMD EPYC), summing to 6.1 min."]}}